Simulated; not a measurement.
{"material": "amorphous SiO₂/largely crystalline HfO₂ with an oxide layer of 75% Ga and 25% Ge", "family": "dipole layers between amorphous silica and largely crystalline hafnia", "design": {"dopant": "Ge", "codopant": "Ga", "share": 75}, "added_cations_1e14_per_cm2": {"Ga": 5.44, "Ge": 1.81}, "method": "Learned potentials made this structure. NEP89 quenched the two films, and PET-MAD relaxed them, and then, with every mass set to 25 u, melted the middle of the stack at 5000 K, held it at 3200 K for 4.5 ps, cooled it to 1400 K in 9 ps and then to 100 K, and relaxed it. r²SCAN at 500 eV (PAW, Γ point, dipole correction) then relaxed it for up to 12 steps, towards 0.12 eV/Å. Atoms tagged 0 stayed where the potentials put them, and those tagged 2 moved as one body. The undoped stacks' and crystalline oxides' values were calculated beforehand in the DFT code, with the same PAW files. A threshold shift is the vacuum step of a blank, which is the same stack with a layer of HfO₂, less this stack's.", "check_against_measurements": "This method missed its check: for six elements, differences between mean shifts were 0.32 V off, where 0.25 was allowed and predicting no change gives 0.44. That supports a large change's direction, and not its size. The other quantities are unchecked. No measured shift was compared for Ga. No measured shift was compared for Ge.", "limits": "There is no silicon channel, gate metal or fixed charge, and the layer was put at the interface by hand. The potentials have no explicit long-range electrostatics. PET-MAD's energies favour large dipoles more than r²SCAN's do, so it probably exaggerates differences between layers. The slab's free faces can set its gap. The melt's height is fixed by an assumed volume for each oxide, which the added thickness mostly repeats.", "note": "This is one small glass. Its step scatters from glass to glass by 0.6 to 1.2 V, depending on the layer, so only the mean of many is a prediction. A state's shares are as the DFT code divides it among the atoms, and another division would give other shares.", "zero_of_the_shifts": "The blank only adds HfO₂ to HfO₂, which should shift nothing, yet its vacuum step lies 0.26 ± 0.05 V from that of the stack with no layer, for an unknown cause. So the zero of these shifts is unsure by about that much, and those from the blank were mostly more negative than the measured ones.", "threshold_shift_of_all_cells_V": {"mean": 0.175, "standard_error": 0.072, "cells": 128, "mean_from_the_stack_with_no_layer": 0.44}, "r2SCAN": {"vacuum_step_hafnia_less_silica_eV": -2.661, "slab_gap_eV": 3.962, "highest_filled_state_shares": {"Si": 0.03, "O": 0.95, "Hf": 0.0, "Ga": 0.01, "Ge": 0.0}, "lowest_empty_state_shares": {"Si": 0.02, "O": 0.56, "Hf": 0.13, "Ga": 0.19, "Ge": 0.1}, "threshold_shift_V": 0.26, "largest_force_left_eV_per_angstrom": 0.067, "dopants": {"Ga": {"effective_coordination_number": 3.83, "oxygen_bond_angstrom": 1.857, "share_of_its_oxygens_on_Si": 0.53, "share_of_its_oxygens_on_Hf": 0.29}, "Ge": {"effective_coordination_number": 3.9, "oxygen_bond_angstrom": 1.761, "share_of_its_oxygens_on_Si": 0.14, "share_of_its_oxygens_on_Hf": 0.57}}, "Si_O_Si_bridges": 42, "oxygens_on_one_Si": 12, "O_O_bonds": 0}, "structure_from_the_learned_potentials": {"cell_angstrom": [10.5, 10.5, 29.0], "elements": "Si O O O O O Si Si Si O O Si O O O O Si O Si O O Si Si O O O Si O O Si O O Si Si O Si O Si O O Si Si Si O O O O O Si O O O O O O O O O Si O O O Si O Si O Si O O O Si O Hf Hf Hf O O O O O O O O O O O O Hf Hf Hf O O Hf Hf Hf O Hf Hf O Hf Hf O O O O O Hf O O O Hf Hf O Hf O O O Hf O Hf O O O O O O O O Hf O O O O O O Hf Hf Hf O Hf O O O O O O O O O Ga O Ge Ga Ga O Ga O Ga O O Ga Ge O O O", "tags": "111000101110100101011000000101000111100011001001010100101011011010010101222211222112211111121122212121211122111121112212211112222212212122211122111111111111111111111", "positions_angstrom": [[0.151, 4.186, 10.475], [9.353, 5.034, 9.893], [5.977, 8.998, 10.098], [1.648, 9.165, 5.756], [3.771, 7.743, 5.378], [7.476, 1.032, 6.018], [2.936, 1.818, 12.64], [8.667, 5.42, 8.432], [4.854, 7.809, 16.076], [10.169, 2.681, 10.772], [6.095, 3.267, 11.19], [5.131, 8.196, 6.165], [9.398, 0.901, 12.609], [7.151, 5.95, 8.312], [3.136, 3.356, 7.321], [3.452, 7.007, 15.94], [9.757, 3.975, 6.409], [1.496, 4.285, 9.514], [4.71, 3.02, 7.293], [3.558, 2.629, 11.332], [3.558, 7.404, 10.062], [0.182, 9.459, 6.372], [2.316, 7.725, 6.074], [6.136, 0.165, 8.041], [9.752, 8.157, 6.034], [8.655, 4.036, 7.598], [6.038, 0.501, 6.481], [1.491, 1.225, 12.21], [9.465, 2.635, 5.604], [3.849, 6.794, 11.534], [4.958, 1.707, 6.355], [1.26, 6.576, 5.655], [10.224, 6.617, 6.219], [6.206, 8.514, 11.615], [3.883, 0.663, 13.238], [4.908, 2.432, 10.432], [10.459, 2.791, 15.184], [5.891, 5.716, 7.323], [1.317, 1.88, 8.622], [0.708, 3.971, 7.126], [6.244, 0.036, 9.644], [6.015, 4.566, 12.184], [0.189, 0.71, 8.781], [9.818, 6.382, 7.791], [10.01, 6.83, 12.017], [0.458, 9.828, 7.947], [9.933, 0.17, 5.656], [5.045, 0.828, 10.407], [9.016, 1.282, 6.372], [5.677, 4.177, 13.708], [6.062, 6.858, 6.149], [0.044, 0.228, 10.294], [9.345, 1.273, 7.993], [4.539, 5.926, 8.214], [4.858, 7.864, 12.249], [2.402, 7.455, 7.684], [2.377, 6.688, 12.192], [9.585, 5.311, 5.481], [0.028, 1.275, 11.538], [7.536, 5.239, 12.216], [4.741, 8.423, 7.735], [6.557, 9.696, 12.675], [0.907, 6.1, 12.588], [5.104, 2.772, 8.837], [8.421, 6.613, 12.354], [5.697, 9.625, 5.658], [1.774, 3.389, 8.192], [4.779, 5.455, 11.557], [5.662, 4.224, 6.723], [2.056, 1.073, 15.97], [3.788, 7.325, 8.491], [7.581, 0.596, 10.355], [4.402, 4.682, 23.182], [7.902, 9.935, 23.201], [6.152, 2.018, 22.086], [7.902, 0.903, 21.808], [2.791, 7.533, 19.893], [8.178, 2.544, 17.714], [6.154, 8.64, 23.57], [4.403, 3.429, 21.598], [7.906, 8.684, 21.615], [1.613, 9.699, 17.609], [0.633, 8.932, 14.909], [6.15, 5.83, 23.615], [6.149, 0.584, 23.622], [4.202, 2.484, 18.023], [6.227, 2.34, 19.778], [2.55, 5.709, 17.218], [4.272, 8.865, 19.52], [6.185, 6.366, 18.338], [6.124, 7.805, 19.958], [4.402, 0.902, 21.8], [9.582, 6.195, 18.267], [0.721, 3.543, 19.45], [4.402, 9.936, 23.198], [0.902, 0.903, 21.801], [0.902, 4.684, 23.188], [7.835, 3.746, 19.516], [4.404, 8.682, 21.614], [6.014, 1.394, 17.921], [7.901, 4.682, 23.186], [10.468, 4.403, 17.582], [2.652, 0.586, 23.618], [9.761, 0.253, 16.503], [2.573, 10.066, 19.803], [2.341, 4.729, 19.142], [2.654, 7.272, 22.095], [9.649, 3.39, 23.561], [9.48, 2.266, 19.986], [0.808, 1.884, 18.233], [4.224, 3.862, 19.461], [1.082, 8.603, 19.362], [9.655, 8.642, 23.571], [8.1, 8.878, 19.559], [9.591, 4.83, 19.856], [8.405, 7.014, 13.961], [7.903, 6.158, 21.802], [9.651, 2.021, 22.09], [7.761, 5.107, 17.937], [9.654, 7.273, 22.096], [2.654, 5.831, 23.616], [9.9, 9.901, 19.434], [7.493, 0.031, 18.575], [9.756, 7.505, 19.946], [2.628, 2.327, 19.987], [2.653, 3.391, 23.553], [0.898, 3.43, 21.604], [9.653, 0.586, 23.622], [2.652, 2.019, 22.084], [7.902, 3.43, 21.601], [7.558, 7.646, 11.488], [9.652, 5.831, 23.616], [0.904, 6.155, 21.802], [2.362, 4.039, 16.256], [0.903, 8.681, 21.614], [9.425, 0.987, 18.301], [0.902, 9.937, 23.197], [6.153, 7.273, 22.094], [6.151, 3.388, 23.555], [2.696, 1.017, 18.357], [6.082, 4.914, 19.813], [7.944, 7.583, 18.133], [4.404, 6.155, 21.797], [2.652, 8.643, 23.568], [2.595, 2.906, 13.813], [0.78, 6.116, 14.185], [4.423, 5.348, 17.969], [5.977, 1.846, 16.045], [0.729, 4.657, 11.907], [7.668, 0.726, 12.179], [6.138, 6.689, 16.079], [0.843, 10.191, 16.071], [10.195, 7.381, 14.884], [7.695, 5.993, 15.388], [7.904, 4.137, 15.304], [5.392, 0.0, 13.974], [4.917, 8.024, 17.74], [9.319, 3.552, 16.376], [5.139, 9.146, 15.231], [6.684, 1.418, 13.606], [6.539, 2.919, 14.692], [1.689, 2.758, 15.286], [9.303, 6.502, 16.218], [4.606, 0.02, 18.36], [0.979, 7.008, 17.953]]}, "structure_after_r2SCAN": {"cell_angstrom": [10.5, 10.5, 29.0], "elements": "Si O O O O O Si Si Si O O Si O O O O Si O Si O O Si Si O O O Si O O Si O O Si Si O Si O Si O O Si Si Si O O O O O Si O O O O O O O O O Si O O O Si O Si O Si O O O Si O Hf Hf Hf O O O O O O O O O O O O Hf Hf Hf O O Hf Hf Hf O Hf Hf O Hf Hf O O O O O Hf O O O Hf Hf O Hf O O O Hf O Hf O O O O O O O O Hf O O O O O O Hf Hf Hf O Hf O O O O O O O O O Ga O Ge Ga Ga O Ga O Ga O O Ga Ge O O O", "tags": "111000101110100101011000000101000111100011001001010100101011011010010101222211222112211111121122212121211122111121112212211112222212212122211122111111111111111111111", "positions_angstrom": [[0.157, 4.262, 10.486], [9.346, 5.068, 9.896], [5.892, 9.13, 10.117], [1.648, 9.165, 5.756], [3.771, 7.743, 5.378], [7.476, 1.032, 6.018], [2.919, 2.082, 12.624], [8.667, 5.42, 8.432], [4.791, 8.205, 16.029], [10.181, 2.766, 10.834], [6.1, 3.434, 11.156], [5.131, 8.196, 6.165], [9.437, 0.937, 12.619], [7.151, 5.95, 8.312], [3.136, 3.356, 7.321], [3.389, 7.41, 15.887], [9.757, 3.975, 6.409], [1.492, 4.296, 9.516], [4.71, 3.02, 7.293], [3.551, 2.811, 11.285], [3.545, 7.498, 10.05], [0.182, 9.459, 6.372], [2.316, 7.725, 6.074], [6.136, 0.165, 8.041], [9.752, 8.157, 6.034], [8.655, 4.036, 7.598], [6.038, 0.501, 6.481], [1.522, 1.362, 12.228], [9.465, 2.635, 5.604], [3.833, 6.946, 11.534], [4.958, 1.707, 6.355], [1.26, 6.576, 5.655], [10.224, 6.617, 6.219], [6.154, 8.692, 11.634], [3.904, 1.023, 13.309], [4.921, 2.553, 10.439], [10.427, 3.253, 15.12], [5.891, 5.716, 7.323], [1.317, 1.88, 8.622], [0.708, 3.971, 7.126], [6.236, 0.143, 9.647], [6.014, 4.75, 12.121], [0.189, 0.71, 8.781], [9.818, 6.382, 7.791], [9.978, 7.018, 11.945], [0.458, 9.828, 7.947], [9.933, 0.17, 5.656], [5.086, 0.955, 10.486], [9.016, 1.282, 6.372], [5.657, 4.398, 13.648], [6.062, 6.858, 6.149], [0.076, 0.29, 10.317], [9.345, 1.273, 7.993], [4.539, 5.926, 8.214], [4.824, 8.017, 12.28], [2.402, 7.455, 7.684], [2.362, 6.834, 12.192], [9.585, 5.311, 5.481], [0.06, 1.349, 11.551], [7.529, 5.433, 12.159], [4.741, 8.423, 7.735], [6.523, 9.892, 12.679], [0.865, 6.297, 12.547], [5.104, 2.772, 8.837], [8.394, 6.815, 12.292], [5.697, 9.625, 5.658], [1.774, 3.389, 8.192], [4.782, 5.628, 11.507], [5.662, 4.224, 6.723], [1.992, 1.501, 15.914], [3.788, 7.325, 8.491], [7.598, 0.68, 10.338], [4.346, 5.226, 23.128], [7.846, 10.479, 23.146], [6.095, 2.562, 22.032], [7.846, 1.447, 21.754], [2.724, 8.037, 19.861], [8.143, 3.031, 17.668], [6.097, 9.185, 23.516], [4.346, 3.974, 21.543], [7.849, 9.228, 21.561], [1.565, 10.156, 17.55], [0.574, 9.301, 14.895], [6.093, 6.374, 23.561], [6.092, 1.128, 23.568], [4.168, 2.954, 17.95], [6.163, 2.848, 19.728], [2.468, 6.124, 17.141], [4.212, 9.342, 19.457], [6.127, 6.836, 18.288], [6.068, 8.309, 19.905], [4.346, 1.446, 21.746], [9.531, 6.694, 18.208], [0.676, 4.029, 19.389], [4.345, 10.481, 23.143], [0.845, 1.448, 21.747], [0.845, 5.228, 23.134], [7.79, 4.239, 19.454], [4.348, 9.226, 21.56], [5.968, 1.852, 17.876], [7.844, 5.226, 23.132], [10.456, 4.894, 17.52], [2.595, 1.131, 23.564], [9.722, 0.713, 16.45], [2.516, 10.563, 19.734], [2.289, 5.211, 19.077], [2.597, 7.816, 22.041], [9.592, 3.934, 23.507], [9.434, 2.765, 19.932], [0.762, 2.367, 18.181], [4.188, 4.336, 19.388], [1.022, 9.096, 19.297], [9.598, 9.187, 23.517], [8.041, 9.366, 19.497], [9.541, 5.328, 19.784], [8.371, 7.288, 13.883], [7.846, 6.702, 21.748], [9.595, 2.565, 22.036], [7.709, 5.584, 17.877], [9.597, 7.818, 22.042], [2.597, 6.375, 23.561], [9.846, 10.39, 19.363], [7.448, 0.529, 18.549], [9.693, 8.008, 19.893], [2.586, 2.828, 19.923], [2.597, 3.935, 23.499], [0.841, 3.974, 21.55], [9.596, 1.13, 23.568], [2.596, 2.564, 22.03], [7.845, 3.975, 21.546], [7.519, 7.854, 11.461], [9.595, 6.375, 23.562], [0.847, 6.699, 21.747], [2.356, 4.438, 16.178], [0.846, 9.225, 21.56], [9.382, 1.47, 18.236], [0.845, 10.481, 23.142], [6.096, 7.817, 22.04], [6.094, 3.933, 23.501], [2.649, 1.493, 18.286], [6.037, 5.413, 19.767], [7.885, 8.068, 18.079], [4.347, 6.7, 21.743], [2.596, 9.187, 23.514], [2.52, 3.252, 13.701], [0.709, 6.422, 14.146], [4.36, 5.806, 17.92], [5.987, 2.182, 15.986], [0.692, 4.837, 11.902], [7.707, 0.857, 12.152], [6.08, 7.094, 16.045], [0.785, 10.61, 16.003], [10.153, 7.738, 14.795], [7.631, 6.374, 15.352], [7.86, 4.524, 15.267], [5.427, 0.33, 13.937], [4.838, 8.46, 17.688], [9.312, 4.027, 16.318], [5.106, 9.534, 15.21], [6.772, 1.671, 13.562], [6.592, 3.201, 14.618], [1.656, 3.176, 15.199], [9.234, 6.931, 16.163], [4.562, 0.487, 18.314], [0.927, 7.48, 17.904]]}, "run_times": ["melt and quench of 2 cells with the learned potential PET-MAD, 64 runs (165 atoms): 2,608 to 5,691 s each on 4 vCPUs (AMD EPYC, Intel Xeon).", "r²SCAN relaxation, 128 runs (165 atoms): 103 to 816 s each on 16 vCPUs (AMD EPYC, Intel Xeon).", "HSE06 single point, 4 runs (165 atoms): 396 to 759 s each on 16 vCPUs (AMD EPYC)."]}